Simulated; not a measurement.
{"formula": "C21H14O5", "space_group": "P-1", "property": "Bader charges", "method": {"name": "r²SCAN+rVV10, with Bader's analysis of the density", "program": "our DFT code", "known_error": "In our tests on over 100 crystals, our DFT code's and VASP's mean charges of an element differed by 0.01 e in the median, and by about 0.3 e at most, in perchlorates, where our DFT code's match a calculation with all the electrons."}, "notes": ["Sites are numbered by element in the order of the structure's list, and are given only where an element's atoms differ by 0.05 e or more.", "A Bader charge is not an oxidation state: in a salt it's usually smaller, and in an alloy it also counts how the atoms share the space.", "Our own script averages the atoms' charges, and gives any maximum of the density on a bond between two like atoms of a non-metal or metalloid to those atoms.", "The remaining notes are on the crystal's structure and ground state.", "In a crystal of molecules, the gap in r²SCAN+rVV10 was typically 35 to 45% narrower than by G₀W₀ in our tests."], "values": {"mean_charges_e": {"C": 0.24, "H": 0.06, "O": -1.19}, "charges_of_unlike_sites_e": {"C1": 0.47, "C2": 0.03, "C3": -0.02, "C4": 0.01, "C5": 0.47, "C6": 0.01, "C7": -0.02, "C8": 0.01, "C9": 0.01, "C10": -0.03, "C11": 0.02, "C12": 1.54, "C13": 0.06, "C14": 0.46, "C15": -0.03, "C16": -0.03, "C17": 0.0, "C18": 0.47, "C19": 0.06, "C20": 0.07, "C21": 1.54, "H1": 0.05, "H2": 0.05, "H3": 0.07, "H4": 0.03, "H5": 0.06, "H6": 0.04, "H7": 0.03, "H8": 0.09, "H9": 0.04, "H10": 0.11, "H11": 0.07, "H12": 0.1, "H13": 0.07, "H14": 0.07, "O1": -1.18, "O2": -1.16, "O3": -1.22, "O4": -1.22, "O5": -1.17}, "mean_basin_volumes_Å3": {"C": 9.1, "H": 6.2, "O": 15.4}}, "structure": {"cell": {"a": 7.794, "b": 8.237, "c": 12.431, "alpha": 91.01, "beta": 107.38, "gamma": 108.05}, "sites": [["C", "2i", 0.018, 0.2699, 0.0842], ["C", "2i", 0.0226, 0.2741, 0.9717], ["C", "2i", 0.119, 0.6551, 0.417], ["C", "2i", 0.1486, 0.3915, 0.1733], ["C", "2i", 0.1314, 0.8575, 0.1113], ["C", "2i", 0.1747, 0.4049, 0.9521], ["C", "2i", 0.1638, 0.864, 0.5763], ["C", "2i", 0.1764, 0.8375, 0.4684], ["C", "2i", 0.2054, 0.4219, 0.8394], ["C", "2i", 0.2235, 0.0274, 0.6349], ["C", "2i", 0.2519, 0.9828, 0.4167], ["C", "2i", 0.2522, 0.9876, 0.9632], ["C", "2i", 0.2601, 0.9843, 0.0799], ["C", "2i", 0.2635, 0.9868, 0.3027], ["C", "2i", 0.29, 0.5223, 0.1514], ["C", "2i", 0.3031, 0.5267, 0.0422], ["C", "2i", 0.3097, 0.1696, 0.589], ["C", "2i", 0.3291, 0.1449, 0.4832], ["C", "2i", 0.3815, 0.1259, 0.274], ["C", "2i", 0.4142, 0.1273, 0.162], ["C", "2i", 0.4793, 0.2809, 0.3519], ["H", "2i", 0.036, 0.4029, 0.614], ["H", "2i", 0.1085, 0.7518, 0.6159], ["H", "2i", 0.1362, 0.3795, 0.2576], ["H", "2i", 0.106, 0.4773, 0.7848], ["H", "2i", 0.1738, 0.5807, 0.4824], ["H", "2i", 0.1864, 0.2993, 0.795], ["H", "2i", 0.1737, 0.6445, 0.3474], ["H", "2i", 0.2105, 0.0427, 0.7187], ["H", "2i", 0.3481, 0.508, 0.85], ["H", "2i", 0.3612, 0.2998, 0.6311], ["H", "2i", 0.3931, 0.6198, 0.2192], ["H", "2i", 0.4171, 0.6284, 0.0267], ["H", "2i", 0.4166, 0.2501, 0.1293], ["H", "2i", 0.4457, 0.8839, 0.8294], ["O", "2i", 0.1156, 0.8548, 0.8859], ["O", "2i", 0.1448, 0.8475, 0.2237], ["O", "2i", 0.3588, 0.0973, 0.9272], ["O", "2i", 0.4058, 0.5913, 0.664], ["O", "2i", 0.4293, 0.2889, 0.448]], "relaxed_in": "r²SCAN+rVV10", "starting_structure": "a measured one from the Crystallography Open Database"}, "ground_state": {"method": "r²SCAN+rVV10", "program": "our DFT code", "energy_above_hull_meV_per_atom": 221, "magnetic_order": "none"}, "notes_on_the_results": {"notes": ["The remaining notes are on the crystal's structure and ground state.", "Its volume ends 7% smaller than in the measured structure from which it began. The calculation leaves out thermal and zero-point expansion."]}, "run_times": {"this_property": ["Our DFT code, r²SCAN+rVV10 single point with Bader charges (80 atoms, 60 k-points): 28 s on 16 vCPUs (AMD EPYC)."]}}